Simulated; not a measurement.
{"formula": "Y1.25Er3.75Si3", "space_group": "P6_3/mcm", "property": "random alloy", "of": {"alloy": "(Y1-xErx)5Si3", "x": 0.75}, "method": {"name": "r²SCAN on a special quasirandom cell of 64 atoms, at 0 K and without the entropy of mixing", "program": "Our DFT code, and icet 4.0 for the arrangement", "known_error": "We have no test on such alloys, and in our tests on eight alloys of two metals, the mixing energy missed the measured or fitted one by 17 meV per atom on average, and by 48 in Cu–Au."}, "notes": ["Holding 4f in the core leaves false steps in volume: in our tests on insulators it was about 2% too large with Pr or Nd and 1 to 2% too small with Dy to Tm, against about 0.5% too large with La, Y or Lu. So the end members' difference in size, and the mixing energy that comes from it, can be far off where that difference is small.", "Y is spread evenly over 2 kinds of site, though real atoms may prefer one.", "Er is calculated as trivalent, with its 4f electrons held in the core, so their moment and levels are left out. Its PAW file is pslibrary's, regenerated with an added f projector that was set by agreement with VASP.", "Holding 4f in the core leaves false steps in formation energy from one lanthanide to the next. Gd's and Lu's, with 4f in the valence, are 0.15 and 0.2 too weak on that scale. The steps are smaller in alloys. A frozen 4f shell overstates the lanthanides' contraction."], "structure": {"cell": {"a": 8.361, "c": 6.299}, "sites": [[{"Y": 0.25, "Er": 0.75}, "4d", "1/3", "2/3", 0], [{"Y": 0.25, "Er": 0.75}, "6g", 0.2428, 0, 0.25], ["Si", "6g", 0.606, 0, 0.25]], "relaxed_in": "r²SCAN", "starting_structure": "one between the relaxed Y5Si3 and Er5Si3, both begun in the structure of Y5Si3, which is a calculated one from the Materials Project"}, "values": {"mixing_energy_meV_per_atom": 1.9, "interaction_parameter_eV_per_shared_site": 0.016, "formation_energy_eV_per_atom": -0.79, "density_g_per_cm3": 7.16, "volume_Å3_per_atom": 23.84, "volume_above_vegards_law_percent": 0.0}, "ground_state": {"method": "r²SCAN", "program": "our DFT code", "energy_above_hull_meV_per_atom": 2}, "notes_on_the_results": {"notes": ["The mixing energy takes the end members on the cell's own k-points, and would be 1.9 meV per atom with them on their usual meshes. In our tests on small cells of metals, the k-points left errors of up to 4 meV per atom in the mixing energy.", "Neither end member was found to have moments outside the 4f shells of Er, which are held in the core, and the cell was calculated without spin.", "The structure is the supercell's average, in Y5Si3's symmetry, and the atoms lie up to 0.04 Å from its sites. A learned potential took the relaxation's first steps, and DFT finished it.", "The formation energy is relative to hcp Er (taken without spin, though weak 5d moments would lower that metal by about 20 meV per atom in r²SCAN with 4f frozen), hcp Y (ferromagnetic in r²SCAN, unlike the real metal; the moments lower that metal by about 40 meV per Y atom) and diamond Si."]}, "run_times": {"this_property": ["Our DFT code, r²SCAN single point, 11 runs: from 14 s (16 atoms, 288 k-points) to 2.8 min (32 atoms, 75 k-points, spin-polarised, light settings) on 4 vCPUs, summing to 9.2 min.", "Our DFT code, r²SCAN relaxation (16 atoms, 150 k-points, 4 steps): 59 s on 4 vCPUs (AMD EPYC 7R43).", "Our DFT code, r²SCAN single point with band energies (16 atoms, 150 k-points, bands at 78 k-points): 3 s on one H100 GPU.", "The learned potential PET-OMat, first guess at the structure, which DFT may not use (16 atoms): 10 s on 4 vCPUs (Intel Xeon).", "Our DFT code, r²SCAN single point, 6 runs (16 atoms): from 12 s (150 k-points, light settings) to 96 s (288 k-points) on 4 vCPUs (AMD EPYC), summing to 4.5 min.", "Our DFT code, r²SCAN single point, 9 runs: from 9 s (16 atoms, 150 k-points, spin-polarised, light settings) to 2.8 min (64 atoms, 72 k-points) on 16 vCPUs (AMD EPYC), summing to 5.8 min.", "Our DFT code, r²SCAN relaxation, 2 runs: 12 s (16 atoms, 150 k-points, 5 steps) and 2.5 min (64 atoms, 36 k-points, 4 steps) on 16 vCPUs (AMD EPYC).", "Our DFT code, r²SCAN single point with band energies (16 atoms, 175 k-points, bands at 78 k-points): 11 s on 16 vCPUs (AMD EPYC).", "The learned potential PET-OMat, relaxations of the shaken end members, with the choice of their supercell (64 atoms): 22 s on 4 vCPUs (Intel Xeon).", "icet and the learned potential PET-OMat, search for a special quasirandom structure, and its relaxation to start DFT from (64 atoms): 25 s on 4 vCPUs (Intel Xeon).", "Together these used 3.4 vCPU-hours and 3 s of an H100.", "Its runs, timed or not, include those on its pure end members."]}}